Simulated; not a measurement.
{"formula": "C", "space_group": "Fd-3m", "property": "point defect", "of": {"defect": "Br on C's site"}, "method": {"name": "r²SCAN supercell at one k-point, searched from several starting structures in PBEsol, corrected for its size, and set against HSE06's band edges, with the energies of the states that are stable or nearly so from a larger supercell of 280 atoms", "program": "VASP 6.6.1, with our DFT code for the band edges and the permittivity, and pydefect 0.10.1 for the correction", "known_error": "This sort of defect wasn't checked systematically, but donors' levels deeper than 0.1 eV were 0.4 eV from measured ones on average, and anion vacancies' 0.6 eV; formation energies were 0.5 eV off for Schottky and Frenkel pairs, nearly all in halides, and a like calculation of neutral oxygen vacancies was 0.8 eV off; those tests had no larger supercell."}, "notes": ["The remaining notes are on the crystal's structure and ground state.", "A real form can lie above another if it is made at high pressure or temperature. DFT can also misrank two forms, as r²SCAN puts rutile above anatase, and hcp Co above bcc.", "The gap in r²SCAN is typically 20 to 30% too narrow, by our tests."], "caution": "Some of these results are doubtful; see the notes after them.", "values": {"host_band_gap_eV": 5.3, "stable_charges": [3, 2, 1, 0, -1], "transition_levels": [{"charges": "+3/+2", "above_valence_band_eV": 0.38, "below_conduction_band_eV": 4.92}, {"charges": "+2/+1", "above_valence_band_eV": 1.6, "below_conduction_band_eV": 3.71}, {"charges": "+1/0", "above_valence_band_eV": 3.04, "below_conduction_band_eV": 2.26}, {"charges": "0/-1", "above_valence_band_eV": 4.12, "below_conduction_band_eV": 1.19}], "formation_energy_with_fermi_level_at_valence_band_top_eV": {"+3": 14.89, "+2": 15.27, "+1": 16.87, "0": 19.92, "-1": 24.03, "-2": 29.38}, "formation_energy_with_fermi_level_in_mid_gap_eV": 19.53, "growth_for_these_energies": {"favours_the_defect": "most", "chemical_potentials_from_elements_at_0_K_eV": {"Br": -1.08, "C": 0.0}, "in_equilibrium_with": ["the phases into which the crystal would decompose, in its place", "Br₂ gas at 1000 K and 1 bar", "elemental C"]}, "unpaired_electrons": {"+3": 0, "+2": 1, "+1": 0, "0": 1, "-1": 2}, "capture_of_a_carrier": {"charge_before": 0, "captures": "hole", "zero_phonon_line_eV": 3.05, "relaxation_energy_eV": 0.61, "mean_phonon_energy_meV": 72, "huang_rhys_factor": 8.4, "classical_barrier_to_nonradiative_capture_eV": 2.44, "emission_peak_if_radiative_eV": 2.44, "emission_width_at_300_K_eV": 0.53}}, "structure": {"origin_choice": 2, "cell": {"a": 3.56}, "sites": [["C", "8a", 0.125, 0.125, 0.125]], "relaxed_in": "r²SCAN", "starting_structure": "a measured one from the Crystallography Open Database"}, "ground_state": {"method": "r²SCAN", "program": "our DFT code", "energy_above_hull_meV_per_atom": 113, "magnetic_order": "none"}, "notes_on_the_results": {"notes": ["Charges from +3 to −3 were calculated, in a supercell of 128 atoms whose images lie 10.1 Å apart. There, at one mean-value k-point, away from Γ, VASP relaxed 25 defect structures with PBEsol, and then, with r²SCAN, the best at each charge that the defect held. A relaxation stops, often at its first step in the second functional, once it is predicted to gain under 4 meV more in the first or 8 meV in the second, and that gain is counted. One that runs out of steps may have up to 50 meV left. The size correction (after Kumagai and Oba) uses a static permittivity of 5.8.", "Aligned by the mean electrostatic potential, HSE06's valence-band top lies 0.60 eV below r²SCAN's, and its conduction-band bottom 0.38 eV above r²SCAN's, whose gap is 4.32 eV with the supercell's settings. Unless it is said below, a deep level stays put while those edges move, so its depth changes by that edge's shift.", "With r²SCAN, VASP also relaxed the states that are stable or nearly so in a larger supercell, of 280 atoms whose images lie 12.8 Å apart, and corrected them likewise. That changed their energies by −0.23 eV at +3, −0.13 eV at +2, −0.11 eV at +1, −0.11 eV at 0, −0.31 eV at −1 and −0.56 eV at −2. The results include those changes, while the structures, the relaxation that follows a capture and any other state's energy are the first cell's. Counting from the valence-band top, the first cell alone gave (+3/+2) at 0.29 eV; (+2/+1) at 1.58 eV; (+1/0) at 3.04 eV; (0/−1) at 4.32 eV. A still larger cell might move (0/−1) and the formation energy by up to as much again, either way.", "At a charge of +3, it has 4 C at 1.83 Å, where C had 4 C at 1.54 Å. At a charge of +2, with one unpaired electron and 71% of the atoms' spin on two C and one Br, it has 4 C at 1.82 to 1.88 Å, where C had 4 C at 1.54 Å. At a charge of +1, it has 4 C at 1.83 to 1.93 Å, where C had 4 C at 1.54 Å, and lies 0.3 Å off the site. At a charge of 0, with one unpaired electron and 70% of the atoms' spin on one C and one Br, it has 4 C at 1.83 to 2.06 Å, where C had 4 C at 1.54 Å, and lies 0.3 Å off the site. At a charge of −1, with two unpaired electrons and 72% of the atoms' spin on two C and one Br, it has 4 C at 1.82 to 2.08 Å, where C had 4 C at 1.54 Å, and lies 0.3 Å off the site.", "These energies put the crystal 113 meV per atom above its competing phases of other formulas, so it is taken as level with them, which narrows the chemical potentials' range or fixes them.", "At a charge of 0 the defect can capture a hole from the valence-band top, which frees 3.05 eV. The atoms then move, by 1.9 amu^½ Å in mass-weighted distance, and give 0.61 eV to phonons, so the emission peaks at 2.44 eV. By the forces that set off that motion, the phonons' mean energy is 72 meV, and so the Huang–Rhys factor is 8.4. That makes the band 0.49 eV wide at half its height in the cold, and 0.53 eV at 300 K. The two states' parabolas cross 2.4 eV up, which is the classical barrier to capture without light. Any error in HSE06's gap passes into these energies. Stiff modes rule the phonons' mean energy, so the Huang–Rhys factor is a lower bound. In our tests in GaN, this method's emission peaks were 0.15 to 0.9 eV too low.", "With the Fermi level at the valence-band top, the formation energy is 36.38 eV at a charge of −3. By these runs that charge is never stable, and in a larger cell the defect may not keep it.", "Br₂ is taken as no richer than at 1000 K and 1 bar, and all else is at 0 K. No growth is in equilibrium with so unstable a crystal. Its own atoms' chemical potentials are on average 0.11 eV higher than those that are used, and one element's may be many times that, which would shift the formation energies, but not the levels. The supercell's shape and volume were held, and the strain around this Br reaches its images, so the formation energies may be too high or too low.", "The size correction reaches 4.0 eV in the first supercell, so the energy at a charge of +3 and +2 is less sure. The level (+3/+2) lies inside r²SCAN's own valence band, and would leave the gap if it moved with that edge to HSE06's. Each charge's spin was chosen at a k-point that splits degenerate levels, and in PBEsol unless another came close there, so a higher one may be the true one. Only the nearest neighbours are listed, so longer bonds may be left out. HSE06 often makes so wide a gap too narrow, by a few tenths of an eV or, in the widest, by over 2 eV, so levels may lie further from one edge or both than is given, and one just inside the true gap may be missed. The edges' error also passes into the formation energies of charged states, and of those with a shallow or localised carrier.", "The functionals r²SCAN, HSE06 and DD-RSH-CAM agree that this defect can turn positive (a donor level) or negative (an acceptor level), and that it is stable at a charge of +3, +2, +1, 0 and −1. A level counts here however deep it is, and needn't dope the crystal. Of the levels that can be compared, (+3/+2) differs most: r²SCAN, HSE06 and DD-RSH-CAM put it 7%, 8% and 11% of the way up their gaps, and differ by 4% of the gap. These results aren't independent: each hybrid starts from r²SCAN's structures and spins and tries no other charge, and r²SCAN takes HSE06's band edges.", "Across a series of dopants on C's site in this crystal, r²SCAN, HSE06 and DD-RSH-CAM agree on the trend of the levels that all three give as values. Among 16 dopants, 226 pairs of those levels have the same charges and lie at least 5% of the gap apart in some functional, and all three put 226 of these pairs in the same order. That leaves out any level that one of them doesn't settle, on which they may agree less. On whether a dopant can turn positive, negative, both or neither anywhere in the gap, they agree for 14 of the 15 whose stable charges all three give.", "The remaining notes are on the crystal's structure and ground state.", "Another structure of this formula, a measured one (COD 1200018) in space group R-3m, whose strongest bonds, judged by their lengths, form layers, lies 113 meV per atom below the crystal."]}, "run_times": {"this_property": ["Our DFT code, r²SCAN single point (2 atoms, 9×9×9 k-mesh): 3 s on 4 vCPUs (AMD EPYC).", "Our DFT code, HSE06 single point with band energies (2 atoms, 432 k-points, bands at 2 k-points): 3 s on 16 vCPUs (Intel Xeon).", "Our DFT code, r²SCAN single point with band energies (2 atoms, 12×12×12 k-mesh, bands at 4 k-points): 2 s on 4 vCPUs (AMD EPYC).", "Our DFT code, r²SCAN DFPT Γ-point phonons, permittivity and Born charges with their ground state (2 atoms, 9×9×9 k-mesh, further k-points of its own for the field's response): 4 s on 4 vCPUs (AMD EPYC).", "pydefect, finite-size charge corrections, 36 runs: 2 to 3 s each on 4 vCPUs, summing to 76 s.", "Its runs, timed or not, include those on the perfect crystal, and any on an element, but not those behind its hull of competing phases."]}}